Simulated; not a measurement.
{"formula": "BaZrF6", "space_group": "Cmme", "property": "point defect", "of": {"defect": "La on Ba's site"}, "method": {"name": "r²SCAN supercell at one k-point, searched from several starting structures in PBEsol, relaxed in VASP, given its energies by single points in our DFT code, corrected for its size, and set against HSE06's band edges", "program": "VASP 6.6.1 for the supercells' structures, with our DFT code for their energies, our DFT code for the band edges and the permittivity, and pydefect 0.10.1 for the correction", "known_error": "Twenty donors' levels were 0.15 eV from measured ones on average, but the seven deeper than 0.1 eV were 0.4 off and the worst 1.4; formation energies were 0.5 eV off for Schottky and Frenkel pairs, nearly all in halides, and a like calculation of neutral oxygen vacancies was 0.8 eV off. All those tests but the oxygen vacancies' had VASP's energies for the supercells, and not our DFT code's. The cells weren't relaxed again in our DFT code, which would usually change the energies only slightly."}, "notes": ["Charges from +1 to −1 were calculated, in a supercell of 96 atoms whose images lie 10.9 Å apart. There, at one mean-value k-point, away from Γ, VASP relaxed ten defect structures with PBEsol, and then, with r²SCAN, the best at each charge that the defect held. A relaxation stops, often at its first step in the second functional, once it is predicted to gain under 4 meV more in the first or 8 meV in the second, and that gain is counted. One that runs out of steps may have up to 50 meV left. The size correction (after Kumagai and Oba) uses a static permittivity of 8.8 to 13.8 by axis.", "The remaining notes are on the crystal's structure and ground state.", "A real form can lie above another if it is made at high pressure or temperature. DFT can also misrank two forms, as r²SCAN puts rutile above anatase, and hcp Co above bcc.", "The gap of a halide in r²SCAN is typically 25 to 35% too narrow, by our tests."], "caution": "Some of these results are doubtful; see the notes after them.", "values": {"host_band_gap_eV": 8.72, "stable_charges": [1, 0], "further_charges_may_be_stable": true, "transition_levels": [{"charges": "+1/0", "above_valence_band_eV": null, "below_conduction_band_eV": null}], "formation_energy_with_fermi_level_at_valence_band_top_eV": {"+1": -6.2, "0": null}, "formation_energy_with_fermi_level_in_mid_gap_eV": -1.84, "growth_for_these_energies": {"favours_the_defect": "most", "chemical_potentials_from_elements_at_0_K_eV": {"La": -2.86, "Ba": -2.98}, "in_equilibrium_with": ["elemental Zr", "solid ZrF₄ from the Materials Project", "solid LaF₃ from the Materials Project"]}, "unpaired_electrons": {"+1": 0, "0": 1}}, "structure": {"cell": {"a": 7.626, "b": 11.514, "c": 5.464}, "sites": [["Ba", "4g", 0, 0.25, 0.4377], ["Zr", "4a", 0.25, 0, 0], ["F", "8m", 0, 0.0658, 0.1586], ["F", "16o", 0.1924, 0.1265, 0.7518]], "relaxed_in": "r²SCAN", "starting_structure": "a measured one from the Crystallography Open Database"}, "ground_state": {"method": "r²SCAN", "program": "our DFT code", "energy_above_hull_meV_per_atom": 9, "magnetic_order": "none"}, "notes_on_the_results": {"notes": ["Aligned by the mean electrostatic potential, HSE06's valence-band top lies 1.04 eV below r²SCAN's, and its conduction-band bottom 0.49 eV above r²SCAN's, whose gap is 7.18 eV with the supercell's settings. Unless it is said below, a deep level stays put while those edges move, so its depth changes by that edge's shift.", "The formation energies and levels are from single points in our DFT code with r²SCAN, at the same k-point, on the structures that VASP relaxed: the perfect cell's and the defect's at a charge of +1, and also as the trapped electron distorts it. The elements' energies are our DFT code's too, as the chemical potentials are. The structures, the spins, the orbitals that decide which states count and the relaxation that follows a capture are VASP's. So are r²SCAN's own gap and band edges above.", "It isn't known whether the defect can turn negative.", "At a charge of +1, it has 10 F at 2.44 to 2.92 Å, where Ba had 10 F at 2.61 to 2.93 Å. At a charge of 0 the defect has the localised electron. 100% of its orbital is on one La. The La's 10 bonds to F, of 2.44 to 2.92 Å, change by between −0.01 and +0.23 Å.", "The following capture's numbers are only for information, and aren't settled, since the energy of one of its two charges isn't. At a charge of 0 the defect can capture a hole from the valence-band top, which frees 5.72 eV. The atoms then move, by 3.6 amu^½ Å in mass-weighted distance, and give 1.52 eV to phonons, so the emission peaks at 4.20 eV. Of that relaxation, 0.55 eV is the correction for the cell's size, mostly for the ions' polarisation beyond it. The motion and its forces are only those within the cell. By the forces that set off that motion, the phonons' mean energy is 51 meV, and so the Huang–Rhys factor is 30. That makes the band 0.66 eV wide at half its height in the cold, and 0.76 eV at 300 K. The two states' parabolas cross 2.9 eV up, which is the classical barrier to capture without light. Any error in HSE06's gap passes into these energies.", "Where La has a partly filled d or f shell, its levels are less sure, since r²SCAN misplaces such a shell. At a charge of −1 the extra electrons spread widely from each of the search's usual starting structures that settled in PBEsol, whose conduction band lies too low. A DX centre isn't ruled out.", "At a charge of 0 the electron settles on La, whose empty 4f levels r²SCAN puts too low, so that charge's energy and levels aren't settled.", "These numbers aren't settled, and are only for information. With the Fermi level at the valence-band top, the formation energy came out at −0.47 eV at a charge of 0. A localised carrier's energy is from an orbital of the distorted cell without it, and moves with its band edge from r²SCAN to HSE06. Counted from the valence-band top, the runs put the level (+1/0) at 5.72 eV.", "F₂ is taken as no richer than at 1000 K and 1 bar, and all else is at 0 K. With the Fermi level less than 6.20 eV above the valence-band top its energy is below zero, so it would form until it had pushed the Fermi level back.", "Only the nearest neighbours are listed, so longer bonds may be left out. HSE06 often makes so wide a gap too narrow, by a few tenths of an eV or, in the widest, by over 2 eV, so levels may lie further from one edge or both than is given, and one just inside the true gap may be missed. The edges' error also passes into the formation energies of charged states, and of those with a shallow or localised carrier.", "Since r²SCAN puts La's 4f levels too low, the charge of 0 may not be stable at all.", "The remaining notes are on the crystal's structure and ground state.", "The crystal lies 9 meV per atom above another structure of this formula, a measured one (COD 2106543) in space group P2_1/c."]}, "run_times": {"this_property": ["Our DFT code, r²SCAN single point (16 atoms, 48 k-points): 11 s on 4 vCPUs (AMD EPYC).", "Our DFT code, HSE06 single point with band energies (16 atoms, 36 k-points, bands at 3 k-points): 67 s on 16 vCPUs (AMD EPYC).", "Our DFT code, r²SCAN single point with band energies (16 atoms, 90 k-points, bands at 4 k-points): 16 s on 4 vCPUs (AMD EPYC).", "Our DFT code, r²SCAN DFPT Γ-point phonons, permittivity and Born charges with their ground state (16 atoms, 48 k-points, further k-points of its own for the field's response): 29 s on 16 vCPUs (AMD EPYC).", "pydefect, finite-size charge corrections, 16 runs: 2 to 3 s each on 4 vCPUs (AMD EPYC), summing to 35 s.", "Our DFT code, r²SCAN single point, 3 runs (96 atoms, 1 k-point): from 54 s to 60 s (charged cell) on 4 vCPUs (Intel Xeon), summing to 2.9 min.", "Our DFT code, r²SCAN single point with band energies (16 atoms, 90 k-points, bands at 16 k-points): 17 s on 4 vCPUs (Intel Xeon).", "Its runs, timed or not, include those on the perfect crystal, and any on an element, but not those behind its hull of competing phases."]}}